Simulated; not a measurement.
{"formula": "SrO2", "space_group": "C2/c", "property": "Seebeck coefficient against doping and temperature", "of": {"carriers": "electrons"}, "method": {"name": "Boltzmann equation at a constant relaxation time, on r²SCAN's bands with spin–orbit coupling", "program": "The DFT code and BoltzTraP2 26.3.1", "known_error": "In our only tests with gaps over 1 eV in r²SCAN, on three oxides and TiCoSb, whose gaps reach 2.2 eV, it fell short of all 14 measured coefficients, typically by a third."}, "notes": ["BoltzTraP2 interpolated the bands from 665 k-points that symmetry leaves distinct, and misses further points near the edges by about 1 meV.", "Each mass is that of one parabolic band with as many electrons and the same conductivity or Seebeck coefficient.", "The values without an axis are for grains of all orientations side by side. In so low a symmetry the axes are the conductivity's principal ones, which are found anew at each doping and temperature.", "While one sign of carrier conducts, the coefficient depends on how the relaxation time changes with energy, and not on its length. The second set of values has scattering in proportion to the density of states, which in doped crystals missed measurements by more, nearly always falling short, and sometimes had the wrong sign.", "Doping only moves the Fermi level in the static crystal's bands, which is crude at 10²¹ per cm³. Phonon drag and polarons are left out, and whether the crystal can be so doped or so heated isn't calculated.", "The remaining notes are on the crystal's structure and ground state.", "The gap in r²SCAN is typically 20 to 30% too narrow, by our tests."], "caution": "Some of these results are doubtful; see the notes after them.", "structure": {"cell": {"a": 7.45, "b": 3.738, "c": 7.242, "beta": 119.56}, "sites": [["Sr", "4e", 0, 0.1773, 0.25], ["O", "8f", 0.171, 0.3242, 0.0245]], "relaxed_in": "r²SCAN", "starting_structure": "a calculated one from the Open Quantum Materials Database"}, "values": {"net_doping_per_cm3": [1e+18, 1e+19, 1e+20, 1e+21], "seebeck_coefficient_microvolt_per_K": {"300 K": [-571, -376, -204, -129], "600 K": [-744, -547, -356, -192], "900 K": [-811, -613, -416, -228]}, "seebeck_coefficient_with_scattering_by_density_of_states_microvolt_per_K": {"300 K": [-485, -290, -111, -15], "600 K": [-612, -414, -225, -100], "900 K": [-712, -514, -321, -170]}, "seebeck_coefficient_by_axis_microvolt_per_K": {"best conducting": {"300 K": [-570, -375, -203, -128], "600 K": [-744, -547, -356, -193], "900 K": [-812, -614, -417, -229]}, "second": {"300 K": [-578, -383, -214, -141], "600 K": [-760, -562, -371, -203], "900 K": [-821, -623, -426, -235]}, "third": {"300 K": [-564, -369, -197, -102], "600 K": [-705, -507, -314, -137], "900 K": [-752, -553, -356, -162]}}, "conductivity_over_relaxation_time_1e18_per_ohm_m_s": {"300 K": [0.029, 0.28, 2.7, 23], "600 K": [0.024, 0.24, 2.4, 22], "900 K": [0.022, 0.22, 2.2, 21]}, "conductivity_over_relaxation_time_by_axis_1e18_per_ohm_m_s": {"best conducting": {"300 K": [0.067, 0.67, 6.4, 54], "600 K": [0.056, 0.56, 5.5, 51], "900 K": [0.051, 0.51, 5.1, 49]}, "second": {"300 K": [0.013, 0.13, 1.2, 12], "600 K": [0.012, 0.12, 1.2, 12], "900 K": [0.011, 0.11, 1.1, 11]}, "third": {"300 K": [0.006, 0.06, 0.56, 4.3], "600 K": [0.0043, 0.043, 0.41, 3.3], "900 K": [0.0031, 0.031, 0.3, 2.5]}}, "fermi_level_above_the_conduction_band_bottom_eV": {"300 K": [-0.1, -0.04, 0.03, 0.14], "600 K": [-0.28, -0.16, -0.04, 0.1], "900 K": [-0.5, -0.32, -0.14, 0.06]}, "conductivity_mass_in_electron_masses": {"300 K": [0.99, 0.99, 1.0, 1.2], "600 K": [1.2, 1.2, 1.2, 1.3], "900 K": [1.3, 1.3, 1.3, 1.4]}, "seebeck_mass_in_electron_masses": {"300 K": [1.8, 1.9, 2.1, 5.0], "600 K": [3.5, 3.5, 3.7, 4.5], "900 K": [3.9, 3.9, 3.9, 4.1]}, "highest_power_factor_over_relaxation_time_1e10_W_per_m_K2_s": {"300 K": 39, "600 K": 81, "900 K": 110}, "doping_at_that_power_factor_per_cm3": {"300 K": 1e+21, "600 K": 1e+21, "900 K": 1e+21}, "seebeck_coefficient_at_that_power_factor_microvolt_per_K": {"300 K": -129, "600 K": -192, "900 K": -228}, "gap_of_these_bands_eV": 3.63}, "ground_state": {"method": "r²SCAN", "program": "dft", "energy_above_hull_meV_per_atom": 0, "magnetic_order": "none"}, "notes_on_the_results": {"notes": ["The bands have a gap of 3.63 eV, against a gap of 3.63 eV without spin–orbit coupling.", "Within 0.3 eV of their bottom, the conduction bands have minima at the zone-boundary point k = (1, 0, 0) (one valley) and at the zone-boundary point k = (0.5, 0.5, −0.5) (2 valleys, 0.13 eV higher). Here k is in the reciprocal axes of the conventional cell. Valleys with a barrier of under 15 meV between them count as one.", "The highest power factor is sought among the dopings of 10¹⁷ to 10²¹ per cm³ that give the coefficient the carriers' own sign, and leave the Fermi level within 0.5 eV of the gap. At 300, 600 and 900 K it is still rising at one of those limits."]}, "run_times": {"this_property": ["r²SCAN+SOC single point with band energies, 3 runs (6 atoms, 108 k-points): from 12 s (bands at 271 k-points) to 17 s (bands at 302 k-points) on 16 vCPUs (Intel Xeon), summing to 43 s.", "BoltzTraP2, band interpolation and Boltzmann transport (6 atoms, 6 bands, 665 irreducible k-points): 10 s on 4 vCPUs (AMD EPYC).", "BoltzTraP2, band interpolation and search for valleys (6 atoms, 6 bands, 665 irreducible k-points): 9 s on 4 vCPUs (AMD EPYC).", "Together these used 13 vCPU-minutes."]}}